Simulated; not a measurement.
{"series": "on α-cristobalite SiO₂(101) with 4.9 single silanols per nm²: first BMe₃ binds at O–H and loses Me as CH₄; and in this step HY replaces the grafted group's Me with Y, releasing CH₄", "what_changes": "the molecule HY", "about": "These values are gathered from the members' own records, and the series may have further members that aren't given here. A pair of members is compared in the methods that have both. The methods disagree on it if two put it in opposite orders, each by more than any stated margin, and it's otherwise too close to tell if one is within that margin. Signs are counted likewise. A percentage is null where the mean size is within the margin. Agreement between methods doesn't show that they're right.", "quantities": [{"quantity": "the barrier from the lowest earlier minimum on the surface to the saddle, in eV", "methods_and_checks": ["Plane-wave PAW DFT on slabs in VASP 6.6.1, with no zero-point terms. A learned potential proposed the structures, r²SCAN+rVV10 converged them, and any other method is a single point on those. This sort of step missed our check against measurements. Against 4 measured apparent activation energies, of silanes with silica's OH and of water with Al–CH₃, with zero-point terms added, r²SCAN+rVV10 was off by 0.27 eV on average (31% of their mean size), and too low in 2. On the same structures the error was 0.26 eV (30%) in HSE06-D3(BJ), 0.28 eV (33%) in rev-vdW-DF2, 0.48 eV (56%) in RPBE. Of 5 differences over 0.3 eV between those cases, r²SCAN+rVV10 had the right sign in 3, and was off by 0.45 eV (55%) on average. One reference was measured in supercritical CO₂, and one is our slope through two measured rates. No barrier of a metal precursor, or on a nitride, was checked. As a rough test of energies, one molecule's ligand exchanges in r²SCAN+rVV10 released this share of a whole cycle's measured heat, which includes the film's condensation: 72% for Al₂O₃. These checks, and any counts of repeated searches, are from calculations in our DFT code, another code. On our DFT code's structures for 81 cases, VASP's barriers and energies differed from that code's by a mean 0.016 eV in r²SCAN+rVV10 (1.4% of their mean size), by 0.009 eV or less in HSE06-D3(BJ) and RPBE (under 1%), and by 0.031 eV in rev-vdW-DF2 (3%). In the 38 quickest of 64 cases that were repeated whole, r²SCAN+rVV10's values differed by a median 0.013 eV (1%). But three of those searches ended with another path or site, and had values up to fourfold, or 1.5 eV, apart. RPBE has no dispersion term, so can put a state that dispersion binds, as it does a large adsorbed molecule, far too high. The methods' agreement is therefore also counted without it. A value “on a cluster” is a hybrid's on the slab, corrected to the named method on a cluster that is cut from it, and so isn't independent of that hybrid's."], "members": [{"member": "H₂O", "r²SCAN+rVV10": 1.39, "CCSD(T) on a cluster": 1.7, "HSE06-D3(BJ)": 1.5, "rev-vdW-DF2": 1.31, "RPBE": 1.66, "ωB97M-V on a cluster": 1.64}, {"member": "NH₃", "r²SCAN+rVV10": 1.56, "CCSD(T) on a cluster": 1.87, "HSE06-D3(BJ)": 1.65, "rev-vdW-DF2": 1.48, "RPBE": 1.61, "ωB97M-V on a cluster": 1.77}], "agreement": {"margin": 0.03, "all methods but CCSD(T) on a cluster and RPBE and ωB97M-V on a cluster": {"on_each_member's_sign": {"agree": 2, "disagree": 0}, "on_each_pair's_order": {"agree": 1, "disagree": 0}}, "all methods": {"on_each_member's_sign": {"agree": 2, "disagree": 0}, "on_each_pair's_order": {"agree": 0, "disagree": 1}}, "HSE06-D3(BJ) against r²SCAN+rVV10": {"on_each_member's_sign": {"agree": 2, "disagree": 0}, "on_each_pair's_order": {"agree": 1, "disagree": 0}, "mean_difference": 0.1, "mean_absolute_difference_as_percent_of_the_mean_size": 6.8, "mean_absolute_difference_in_changes_between_members_as_percent_of_their_mean_size": 11.8}, "rev-vdW-DF2 against r²SCAN+rVV10": {"on_each_member's_sign": {"agree": 2, "disagree": 0}, "on_each_pair's_order": {"agree": 1, "disagree": 0}, "mean_difference": -0.08, "mean_absolute_difference_as_percent_of_the_mean_size": 5.4, "mean_absolute_difference_in_changes_between_members_as_percent_of_their_mean_size": 0.0}, "CCSD(T) on a cluster against r²SCAN+rVV10": {"on_each_member's_sign": {"agree": 2, "disagree": 0}, "on_each_pair's_order": {"agree": 1, "disagree": 0}, "mean_difference": 0.31, "mean_absolute_difference_as_percent_of_the_mean_size": 21.0, "mean_absolute_difference_in_changes_between_members_as_percent_of_their_mean_size": 0.0}, "RPBE against r²SCAN+rVV10": {"on_each_member's_sign": {"agree": 2, "disagree": 0}, "on_each_pair's_order": {"agree": 0, "disagree": 1}, "mean_difference": 0.16, "mean_absolute_difference_as_percent_of_the_mean_size": 10.8, "mean_absolute_difference_in_changes_between_members_as_percent_of_their_mean_size": 129.4}, "ωB97M-V on a cluster against r²SCAN+rVV10": {"on_each_member's_sign": {"agree": 2, "disagree": 0}, "on_each_pair's_order": {"agree": 1, "disagree": 0}, "mean_difference": 0.23, "mean_absolute_difference_as_percent_of_the_mean_size": 15.6, "mean_absolute_difference_in_changes_between_members_as_percent_of_their_mean_size": 23.5}}}, {"quantity": "the largest rise on the whole way from the reactants to the products, any desorption included, in eV", "methods_and_checks": ["Plane-wave PAW DFT on slabs in VASP 6.6.1, with no zero-point terms. A learned potential proposed the structures, r²SCAN+rVV10 converged them, and any other method is a single point on those. This sort of step missed our check against measurements. Against 4 measured apparent activation energies, of silanes with silica's OH and of water with Al–CH₃, with zero-point terms added, r²SCAN+rVV10 was off by 0.27 eV on average (31% of their mean size), and too low in 2. On the same structures the error was 0.26 eV (30%) in HSE06-D3(BJ), 0.28 eV (33%) in rev-vdW-DF2, 0.48 eV (56%) in RPBE. Of 5 differences over 0.3 eV between those cases, r²SCAN+rVV10 had the right sign in 3, and was off by 0.45 eV (55%) on average. One reference was measured in supercritical CO₂, and one is our slope through two measured rates. No barrier of a metal precursor, or on a nitride, was checked. As a rough test of energies, one molecule's ligand exchanges in r²SCAN+rVV10 released this share of a whole cycle's measured heat, which includes the film's condensation: 72% for Al₂O₃. These checks, and any counts of repeated searches, are from calculations in our DFT code, another code. On our DFT code's structures for 81 cases, VASP's barriers and energies differed from that code's by a mean 0.016 eV in r²SCAN+rVV10 (1.4% of their mean size), by 0.009 eV or less in HSE06-D3(BJ) and RPBE (under 1%), and by 0.031 eV in rev-vdW-DF2 (3%). In the 38 quickest of 64 cases that were repeated whole, r²SCAN+rVV10's values differed by a median 0.013 eV (1%). But three of those searches ended with another path or site, and had values up to fourfold, or 1.5 eV, apart. RPBE has no dispersion term, so can put a state that dispersion binds, as it does a large adsorbed molecule, far too high. The methods' agreement is therefore also counted without it. A value “on a cluster” is a hybrid's on the slab, corrected to the named method on a cluster that is cut from it, and so isn't independent of that hybrid's."], "members": [{"member": "H₂O", "r²SCAN+rVV10": 1.39, "CCSD(T) on a cluster": 1.7, "HSE06-D3(BJ)": 1.5, "rev-vdW-DF2": 1.31, "RPBE": 1.66, "ωB97M-V on a cluster": 1.64}, {"member": "NH₃", "r²SCAN+rVV10": 1.56, "CCSD(T) on a cluster": 1.87, "HSE06-D3(BJ)": 1.65, "rev-vdW-DF2": 1.48, "RPBE": 1.61, "ωB97M-V on a cluster": 1.77}], "agreement": {"margin": 0.03, "all methods but CCSD(T) on a cluster and RPBE and ωB97M-V on a cluster": {"on_each_member's_sign": {"agree": 2, "disagree": 0}, "on_each_pair's_order": {"agree": 1, "disagree": 0}}, "all methods": {"on_each_member's_sign": {"agree": 2, "disagree": 0}, "on_each_pair's_order": {"agree": 0, "disagree": 1}}, "HSE06-D3(BJ) against r²SCAN+rVV10": {"on_each_member's_sign": {"agree": 2, "disagree": 0}, "on_each_pair's_order": {"agree": 1, "disagree": 0}, "mean_difference": 0.1, "mean_absolute_difference_as_percent_of_the_mean_size": 6.8, "mean_absolute_difference_in_changes_between_members_as_percent_of_their_mean_size": 11.8}, "rev-vdW-DF2 against r²SCAN+rVV10": {"on_each_member's_sign": {"agree": 2, "disagree": 0}, "on_each_pair's_order": {"agree": 1, "disagree": 0}, "mean_difference": -0.08, "mean_absolute_difference_as_percent_of_the_mean_size": 5.4, "mean_absolute_difference_in_changes_between_members_as_percent_of_their_mean_size": 0.0}, "CCSD(T) on a cluster against r²SCAN+rVV10": {"on_each_member's_sign": {"agree": 2, "disagree": 0}, "on_each_pair's_order": {"agree": 1, "disagree": 0}, "mean_difference": 0.31, "mean_absolute_difference_as_percent_of_the_mean_size": 21.0, "mean_absolute_difference_in_changes_between_members_as_percent_of_their_mean_size": 0.0}, "RPBE against r²SCAN+rVV10": {"on_each_member's_sign": {"agree": 2, "disagree": 0}, "on_each_pair's_order": {"agree": 0, "disagree": 1}, "mean_difference": 0.16, "mean_absolute_difference_as_percent_of_the_mean_size": 10.8, "mean_absolute_difference_in_changes_between_members_as_percent_of_their_mean_size": 129.4}, "ωB97M-V on a cluster against r²SCAN+rVV10": {"on_each_member's_sign": {"agree": 2, "disagree": 0}, "on_each_pair's_order": {"agree": 1, "disagree": 0}, "mean_difference": 0.23, "mean_absolute_difference_as_percent_of_the_mean_size": 15.6, "mean_absolute_difference_in_changes_between_members_as_percent_of_their_mean_size": 23.5}}}, {"quantity": "the saddle's energy from the gas, in eV", "methods_and_checks": ["Plane-wave PAW DFT on slabs in VASP 6.6.1, with no zero-point terms. A learned potential proposed the structures, r²SCAN+rVV10 converged them, and any other method is a single point on those. This sort of step missed our check against measurements. Against 4 measured apparent activation energies, of silanes with silica's OH and of water with Al–CH₃, with zero-point terms added, r²SCAN+rVV10 was off by 0.27 eV on average (31% of their mean size), and too low in 2. On the same structures the error was 0.26 eV (30%) in HSE06-D3(BJ), 0.28 eV (33%) in rev-vdW-DF2, 0.48 eV (56%) in RPBE. Of 5 differences over 0.3 eV between those cases, r²SCAN+rVV10 had the right sign in 3, and was off by 0.45 eV (55%) on average. One reference was measured in supercritical CO₂, and one is our slope through two measured rates. No barrier of a metal precursor, or on a nitride, was checked. As a rough test of energies, one molecule's ligand exchanges in r²SCAN+rVV10 released this share of a whole cycle's measured heat, which includes the film's condensation: 72% for Al₂O₃. These checks, and any counts of repeated searches, are from calculations in our DFT code, another code. On our DFT code's structures for 81 cases, VASP's barriers and energies differed from that code's by a mean 0.016 eV in r²SCAN+rVV10 (1.4% of their mean size), by 0.009 eV or less in HSE06-D3(BJ) and RPBE (under 1%), and by 0.031 eV in rev-vdW-DF2 (3%). In the 38 quickest of 64 cases that were repeated whole, r²SCAN+rVV10's values differed by a median 0.013 eV (1%). But three of those searches ended with another path or site, and had values up to fourfold, or 1.5 eV, apart. RPBE has no dispersion term, so can put a state that dispersion binds, as it does a large adsorbed molecule, far too high. The methods' agreement is therefore also counted without it. A value “on a cluster” is a hybrid's on the slab, corrected to the named method on a cluster that is cut from it, and so isn't independent of that hybrid's."], "members": [{"member": "H₂O", "r²SCAN+rVV10": 0.66, "CCSD(T) on a cluster": 1.0, "HSE06-D3(BJ)": 0.77, "rev-vdW-DF2": 0.63, "RPBE": 1.26, "ωB97M-V on a cluster": 0.93}, {"member": "NH₃", "r²SCAN+rVV10": 0.58, "CCSD(T) on a cluster": 0.86, "HSE06-D3(BJ)": 0.62, "rev-vdW-DF2": 0.51, "RPBE": 1.1, "ωB97M-V on a cluster": 0.8}], "agreement": {"margin": 0.03, "all methods but CCSD(T) on a cluster and RPBE and ωB97M-V on a cluster": {"on_each_member's_sign": {"agree": 2, "disagree": 0}, "on_each_pair's_order": {"agree": 1, "disagree": 0}}, "all methods": {"on_each_member's_sign": {"agree": 2, "disagree": 0}, "on_each_pair's_order": {"agree": 1, "disagree": 0}}, "HSE06-D3(BJ) against r²SCAN+rVV10": {"on_each_member's_sign": {"agree": 2, "disagree": 0}, "on_each_pair's_order": {"agree": 1, "disagree": 0}, "mean_difference": 0.075, "mean_absolute_difference_as_percent_of_the_mean_size": 12.1, "mean_absolute_difference_in_changes_between_members_as_percent_of_their_mean_size": 87.5}, "rev-vdW-DF2 against r²SCAN+rVV10": {"on_each_member's_sign": {"agree": 2, "disagree": 0}, "on_each_pair's_order": {"agree": 1, "disagree": 0}, "mean_difference": -0.05, "mean_absolute_difference_as_percent_of_the_mean_size": 8.1, "mean_absolute_difference_in_changes_between_members_as_percent_of_their_mean_size": 50.0}, "CCSD(T) on a cluster against r²SCAN+rVV10": {"on_each_member's_sign": {"agree": 2, "disagree": 0}, "on_each_pair's_order": {"agree": 1, "disagree": 0}, "mean_difference": 0.31, "mean_absolute_difference_as_percent_of_the_mean_size": 50.0, "mean_absolute_difference_in_changes_between_members_as_percent_of_their_mean_size": 75.0}, "RPBE against r²SCAN+rVV10": {"on_each_member's_sign": {"agree": 2, "disagree": 0}, "on_each_pair's_order": {"agree": 1, "disagree": 0}, "mean_difference": 0.56, "mean_absolute_difference_as_percent_of_the_mean_size": 90.3, "mean_absolute_difference_in_changes_between_members_as_percent_of_their_mean_size": 100.0}, "ωB97M-V on a cluster against r²SCAN+rVV10": {"on_each_member's_sign": {"agree": 2, "disagree": 0}, "on_each_pair's_order": {"agree": 1, "disagree": 0}, "mean_difference": 0.245, "mean_absolute_difference_as_percent_of_the_mean_size": 39.5, "mean_absolute_difference_in_changes_between_members_as_percent_of_their_mean_size": 62.5}}}, {"quantity": "the adsorption energy, in eV", "methods_and_checks": ["Plane-wave PAW DFT on slabs in VASP 6.6.1, with no zero-point terms. A learned potential proposed the structures, r²SCAN+rVV10 converged them, and any other method is a single point on those. This sort of step missed our check against measurements. Against 4 measured apparent activation energies, of silanes with silica's OH and of water with Al–CH₃, with zero-point terms added, r²SCAN+rVV10 was off by 0.27 eV on average (31% of their mean size), and too low in 2. On the same structures the error was 0.26 eV (30%) in HSE06-D3(BJ), 0.28 eV (33%) in rev-vdW-DF2, 0.48 eV (56%) in RPBE. Of 5 differences over 0.3 eV between those cases, r²SCAN+rVV10 had the right sign in 3, and was off by 0.45 eV (55%) on average. One reference was measured in supercritical CO₂, and one is our slope through two measured rates. No barrier of a metal precursor, or on a nitride, was checked. As a rough test of energies, one molecule's ligand exchanges in r²SCAN+rVV10 released this share of a whole cycle's measured heat, which includes the film's condensation: 72% for Al₂O₃. These checks, and any counts of repeated searches, are from calculations in our DFT code, another code. On our DFT code's structures for 81 cases, VASP's barriers and energies differed from that code's by a mean 0.016 eV in r²SCAN+rVV10 (1.4% of their mean size), by 0.009 eV or less in HSE06-D3(BJ) and RPBE (under 1%), and by 0.031 eV in rev-vdW-DF2 (3%). In the 38 quickest of 64 cases that were repeated whole, r²SCAN+rVV10's values differed by a median 0.013 eV (1%). But three of those searches ended with another path or site, and had values up to fourfold, or 1.5 eV, apart. RPBE has no dispersion term, so can put a state that dispersion binds, as it does a large adsorbed molecule, far too high. The methods' agreement is therefore also counted without it. A value “on a cluster” is a hybrid's on the slab, corrected to the named method on a cluster that is cut from it, and so isn't independent of that hybrid's."], "members": [{"member": "H₂O", "r²SCAN+rVV10": -0.73, "CCSD(T) on a cluster": -0.7, "HSE06-D3(BJ)": -0.72, "rev-vdW-DF2": -0.68, "RPBE": -0.4, "ωB97M-V on a cluster": -0.71}, {"member": "NH₃", "r²SCAN+rVV10": -0.98, "CCSD(T) on a cluster": -1.01, "HSE06-D3(BJ)": -1.03, "rev-vdW-DF2": -0.97, "RPBE": -0.52, "ωB97M-V on a cluster": -0.98}], "agreement": {"margin": 0.03, "all methods but CCSD(T) on a cluster and RPBE and ωB97M-V on a cluster": {"on_each_member's_sign": {"agree": 2, "disagree": 0}, "on_each_pair's_order": {"agree": 1, "disagree": 0}}, "all methods": {"on_each_member's_sign": {"agree": 2, "disagree": 0}, "on_each_pair's_order": {"agree": 1, "disagree": 0}}, "HSE06-D3(BJ) against r²SCAN+rVV10": {"on_each_member's_sign": {"agree": 2, "disagree": 0}, "on_each_pair's_order": {"agree": 1, "disagree": 0}, "mean_difference": -0.02, "mean_absolute_difference_as_percent_of_the_mean_size": 3.5, "mean_absolute_difference_in_changes_between_members_as_percent_of_their_mean_size": 24.0}, "rev-vdW-DF2 against r²SCAN+rVV10": {"on_each_member's_sign": {"agree": 2, "disagree": 0}, "on_each_pair's_order": {"agree": 1, "disagree": 0}, "mean_difference": 0.03, "mean_absolute_difference_as_percent_of_the_mean_size": 3.5, "mean_absolute_difference_in_changes_between_members_as_percent_of_their_mean_size": 16.0}, "CCSD(T) on a cluster against r²SCAN+rVV10": {"on_each_member's_sign": {"agree": 2, "disagree": 0}, "on_each_pair's_order": {"agree": 1, "disagree": 0}, "mean_difference": 0.0, "mean_absolute_difference_as_percent_of_the_mean_size": 3.5, "mean_absolute_difference_in_changes_between_members_as_percent_of_their_mean_size": 24.0}, "RPBE against r²SCAN+rVV10": {"on_each_member's_sign": {"agree": 2, "disagree": 0}, "on_each_pair's_order": {"agree": 1, "disagree": 0}, "mean_difference": 0.395, "mean_absolute_difference_as_percent_of_the_mean_size": 46.2, "mean_absolute_difference_in_changes_between_members_as_percent_of_their_mean_size": 52.0}, "ωB97M-V on a cluster against r²SCAN+rVV10": {"on_each_member's_sign": {"agree": 2, "disagree": 0}, "on_each_pair's_order": {"agree": 1, "disagree": 0}, "mean_difference": 0.01, "mean_absolute_difference_as_percent_of_the_mean_size": 1.2, "mean_absolute_difference_in_changes_between_members_as_percent_of_their_mean_size": 8.0}}}, {"quantity": "the reaction energy, in eV", "methods_and_checks": ["Plane-wave PAW DFT on slabs in VASP 6.6.1, with no zero-point terms. A learned potential proposed the structures, r²SCAN+rVV10 converged them, and any other method is a single point on those. This sort of step missed our check against measurements. Against 4 measured apparent activation energies, of silanes with silica's OH and of water with Al–CH₃, with zero-point terms added, r²SCAN+rVV10 was off by 0.27 eV on average (31% of their mean size), and too low in 2. On the same structures the error was 0.26 eV (30%) in HSE06-D3(BJ), 0.28 eV (33%) in rev-vdW-DF2, 0.48 eV (56%) in RPBE. Of 5 differences over 0.3 eV between those cases, r²SCAN+rVV10 had the right sign in 3, and was off by 0.45 eV (55%) on average. One reference was measured in supercritical CO₂, and one is our slope through two measured rates. No barrier of a metal precursor, or on a nitride, was checked. As a rough test of energies, one molecule's ligand exchanges in r²SCAN+rVV10 released this share of a whole cycle's measured heat, which includes the film's condensation: 72% for Al₂O₃. These checks, and any counts of repeated searches, are from calculations in our DFT code, another code. On our DFT code's structures for 81 cases, VASP's barriers and energies differed from that code's by a mean 0.016 eV in r²SCAN+rVV10 (1.4% of their mean size), by 0.009 eV or less in HSE06-D3(BJ) and RPBE (under 1%), and by 0.031 eV in rev-vdW-DF2 (3%). In the 38 quickest of 64 cases that were repeated whole, r²SCAN+rVV10's values differed by a median 0.013 eV (1%). But three of those searches ended with another path or site, and had values up to fourfold, or 1.5 eV, apart. RPBE has no dispersion term, so can put a state that dispersion binds, as it does a large adsorbed molecule, far too high. The methods' agreement is therefore also counted without it. A value “on a cluster” is a hybrid's on the slab, corrected to the named method on a cluster that is cut from it, and so isn't independent of that hybrid's."], "members": [{"member": "H₂O", "r²SCAN+rVV10": -1.66, "HSE06-D3(BJ)": -1.57, "rev-vdW-DF2": -1.57, "RPBE": -1.5}, {"member": "NH₃", "r²SCAN+rVV10": -1.41, "HSE06-D3(BJ)": -1.39, "rev-vdW-DF2": -1.38, "RPBE": -1.31}], "agreement": {"margin": 0.03, "all methods but RPBE": {"on_each_member's_sign": {"agree": 2, "disagree": 0}, "on_each_pair's_order": {"agree": 1, "disagree": 0}}, "all methods": {"on_each_member's_sign": {"agree": 2, "disagree": 0}, "on_each_pair's_order": {"agree": 1, "disagree": 0}}, "HSE06-D3(BJ) against r²SCAN+rVV10": {"on_each_member's_sign": {"agree": 2, "disagree": 0}, "on_each_pair's_order": {"agree": 1, "disagree": 0}, "mean_difference": 0.055, "mean_absolute_difference_as_percent_of_the_mean_size": 3.6, "mean_absolute_difference_in_changes_between_members_as_percent_of_their_mean_size": 28.0}, "rev-vdW-DF2 against r²SCAN+rVV10": {"on_each_member's_sign": {"agree": 2, "disagree": 0}, "on_each_pair's_order": {"agree": 1, "disagree": 0}, "mean_difference": 0.06, "mean_absolute_difference_as_percent_of_the_mean_size": 3.9, "mean_absolute_difference_in_changes_between_members_as_percent_of_their_mean_size": 24.0}, "RPBE against r²SCAN+rVV10": {"on_each_member's_sign": {"agree": 2, "disagree": 0}, "on_each_pair's_order": {"agree": 1, "disagree": 0}, "mean_difference": 0.13, "mean_absolute_difference_as_percent_of_the_mean_size": 8.5, "mean_absolute_difference_in_changes_between_members_as_percent_of_their_mean_size": 24.0}}}]}